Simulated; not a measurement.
{"formula": "SrZrGeO5", "space_group": "C2/c", "property": "Seebeck coefficient against doping and temperature", "of": {"carriers": "electrons"}, "method": {"name": "Boltzmann equation at a constant relaxation time, on HSE06's bands with spin–orbit coupling, as our own script fitted them to its levels and r²SCAN's", "program": "The DFT code and BoltzTraP2 26.3.1", "known_error": "In our only tests with gaps over 1 eV in r²SCAN, on three oxides and TiCoSb, whose gaps reach 2.2 eV, it fell short of all 14 measured coefficients, typically by a third."}, "notes": ["BoltzTraP2 interpolated the bands from 382 k-points that symmetry leaves distinct, and misses further points near the edges by about 1 meV.", "Each mass is that of one parabolic band with as many electrons and the same conductivity or Seebeck coefficient.", "The values without an axis are for grains of all orientations side by side. In so low a symmetry the axes are the conductivity's principal ones, which are found anew at each doping and temperature.", "While one sign of carrier conducts, the coefficient depends on how the relaxation time changes with energy, and not on its length. The second set of values has scattering in proportion to the density of states, which in doped crystals missed measurements by more, nearly always falling short, and sometimes had the wrong sign.", "The highest power factor is sought among the dopings of 10¹⁷ to 10²¹ per cm³ that give the coefficient the carriers' own sign, and leave the Fermi level within 0.5 eV of the gap.", "Doping only moves the Fermi level in the static crystal's bands, which is crude at 10²¹ per cm³. Phonon drag and polarons are left out, and whether the crystal can be so doped or so heated isn't calculated.", "The remaining notes are on the crystal's structure and ground state.", "The gap in r²SCAN is typically 20 to 30% too narrow, by our tests."], "caution": "Some of these results are doubtful; see the notes after them.", "values": {"net_doping_per_cm3": [1e+18, 1e+19, 1e+20, 1e+21], "seebeck_coefficient_microvolt_per_K": {"300 K": [-409, -218, -72, null], "600 K": [-500, -305, -130, null], "900 K": [-556, -359, -175, -55]}, "seebeck_coefficient_with_scattering_by_density_of_states_microvolt_per_K": {"300 K": [-357, -171, -42, null], "600 K": [-446, -252, -84, null], "900 K": [-497, -300, -118, 11]}, "seebeck_coefficient_by_axis_microvolt_per_K": {"best conducting": {"300 K": [-408, -217, -72, null], "600 K": [-500, -304, -129, null], "900 K": [-555, -358, -174, -60]}, "second": {"300 K": [-408, -218, -72, null], "600 K": [-500, -304, -130, null], "900 K": [-556, -359, -176, -56]}, "third": {"300 K": [-410, -218, -72, null], "600 K": [-501, -306, -131, null], "900 K": [-556, -360, -175, -46]}}, "conductivity_over_relaxation_time_1e18_per_ohm_m_s": {"300 K": [0.053, 0.52, 4.8, null], "600 K": [0.049, 0.49, 4.6, null], "900 K": [0.045, 0.45, 4.3, 27]}, "conductivity_over_relaxation_time_by_axis_1e18_per_ohm_m_s": {"best conducting": {"300 K": [0.059, 0.59, 5.4, null], "600 K": [0.055, 0.55, 5.1, null], "900 K": [0.051, 0.51, 4.8, 30]}, "second": {"300 K": [0.054, 0.53, 4.9, null], "600 K": [0.05, 0.5, 4.7, null], "900 K": [0.047, 0.46, 4.4, 30]}, "third": {"300 K": [0.044, 0.44, 4.1, null], "600 K": [0.042, 0.42, 3.9, null], "900 K": [0.039, 0.39, 3.6, 22]}}, "fermi_level_above_the_conduction_band_bottom_eV": {"300 K": [-0.06, 0.01, 0.14, null], "600 K": [-0.17, -0.05, 0.12, null], "900 K": [-0.31, -0.13, 0.09, 0.49]}, "conductivity_mass_in_electron_masses": {"300 K": [0.54, 0.54, 0.59, null], "600 K": [0.57, 0.58, 0.62, null], "900 K": [0.62, 0.62, 0.66, 1.0]}, "seebeck_mass_in_electron_masses": {"300 K": [0.52, 0.52, 0.53, null], "600 K": [0.53, 0.53, 0.54, null], "900 K": [0.54, 0.54, 0.55, 0.62]}, "highest_power_factor_over_relaxation_time_1e10_W_per_m_K2_s": {"300 K": 2.9, "600 K": 7.7, "900 K": 13}, "doping_at_that_power_factor_per_cm3": {"300 K": 3e+19, "600 K": 9e+19, "900 K": 2e+20}, "seebeck_coefficient_at_that_power_factor_microvolt_per_K": {"300 K": -137, "600 K": -140, "900 K": -146}, "gap_of_these_bands_eV": 5.49}, "structure": {"cell": {"a": 6.985, "b": 9.364, "c": 7.526, "beta": 113.27}, "sites": [["Sr", "4e", 0, 0.3311, 0.25], ["Zr", "4a", 0, 0, 0], ["Ge", "4e", 0, 0.6822, 0.25], ["O", "4e", 0, 0.0754, 0.25], ["O", "8f", 0.1017, 0.2104, 0.6155], ["O", "8f", 0.184, 0.4344, 0.9128]], "relaxed_in": "r²SCAN", "starting_structure": "a calculated one from the Alexandria database"}, "ground_state": {"method": "r²SCAN", "program": "dft", "energy_above_hull_meV_per_atom": 0, "magnetic_order": "none"}, "notes_on_the_results": {"notes": ["The bands are r²SCAN's, corrected by a fit to HSE06's own levels at 40 k-points. Near the edges the fit misses a point that is left out of it by about 4 meV, on average.", "The bands have a gap of 5.49 eV, against a gap of 4.35 eV in r²SCAN with spin–orbit coupling.", "Within 0.3 eV of their bottom, the conduction bands have minima at Γ (one valley).", "A null Seebeck coefficient at one doping is where the Fermi level would lie over 0.5 eV beyond the gap, which wasn't calculated."]}, "run_times": {"this_property": ["r²SCAN+SOC single point with band energies, 7 runs (16 atoms, 45 k-points): from 15 s (bands at 10 k-points) to 39 s (bands at 95 k-points) on 16 vCPUs (AMD EPYC), summing to 3.2 min.", "Gaussian-process model of a hybrid's correction to the bands, 3 runs: 2 to 4 s each on 4 vCPUs (AMD EPYC), summing to 8 s.", "HSE06+SOC single point with band energies, 3 runs (16 atoms, 3×3×3 k-mesh, light settings): from 99 s to 1.9 min (both of those: bands at 9 k-points) on 16 vCPUs (AMD EPYC), summing to 5.5 min.", "BoltzTraP2, band interpolation and Boltzmann transport (16 atoms, 14 bands, 382 irreducible k-points): 6 s on 4 vCPUs (AMD EPYC).", "BoltzTraP2, band interpolation and search for valleys (16 atoms, 14 bands, 382 irreducible k-points): 6 s on 4 vCPUs (AMD EPYC).", "Together these used 2.4 vCPU-hours."]}}